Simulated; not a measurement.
{"formula": "Na5AgI6", "space_group": "C2/m", "property": "Bader charges", "method": {"name": "r²SCAN+rVV10, with Bader's analysis of the density", "program": "our DFT code", "known_error": "In our tests on over 100 crystals, our DFT code's and VASP's mean charges of an element differed by 0.01 e in the median, and by about 0.3 e at most, in perchlorates, where our DFT code's match a calculation with all the electrons."}, "notes": ["A Bader charge is not an oxidation state: in a salt it's usually smaller, and in an alloy it also counts how the atoms share the space.", "Our own script averages the atoms' charges, and gives any maximum of the density on a bond between two like atoms of a non-metal or metalloid to those atoms.", "The values leave out spin–orbit coupling.", "The remaining notes are on the crystal's structure and ground state.", "r²SCAN+rVV10 puts Cu's and Ag's filled d levels too high, so such a compound's gap is typically 1 to 2 eV too narrow, and can close."], "values": {"mean_charges_e": {"Na": 0.86, "Ag": 0.43, "I": -0.79}, "mean_basin_volumes_Å3": {"Na": 10.1, "Ag": 21.7, "I": 51.6}}, "structure": {"cell": {"a": 7.76, "b": 13.448, "c": 7.758, "beta": 109.44}, "sites": [["Na", "2a", 0, 0, 0], ["Na", "4g", 0, 0.3321, 0], ["Na", "4h", 0, 0.1664, 0.5], ["Ag", "2d", 0, 0.5, 0.5], ["I", "4i", 0.2569, 0, 0.7437], ["I", "8j", 0.2447, 0.3371, 0.7457]], "relaxed_in": "r²SCAN+rVV10", "starting_structure": "a calculated one from the Alexandria database"}, "ground_state": {"method": "r²SCAN+rVV10", "program": "our DFT code", "energy_above_hull_meV_per_atom": 13, "magnetic_order": "none"}, "run_times": {"this_property": ["Our DFT code, r²SCAN+rVV10 single point with Bader charges (12 atoms, 108 k-points): 11 s on 16 vCPUs (Intel Xeon)."]}}